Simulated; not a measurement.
{"formula": "Cu2MoO4", "space_group": "Fd-3m", "property": "Seebeck coefficient against doping and temperature", "of": {"carriers": "electrons"}, "method": {"name": "Boltzmann equation at a constant relaxation time, on r²SCAN's bands with spin–orbit coupling", "program": "The DFT code and BoltzTraP2 26.3.1", "known_error": "In our tests on 18 doped crystals with gaps under 1 eV in r²SCAN, it missed 76 measured coefficients by 24 μV/K in the median, and nine in ten by under 100."}, "notes": ["BoltzTraP2 interpolated the bands from 54 k-points that symmetry leaves distinct, and misses further points near the edges by about 2 meV.", "Each mass is that of one parabolic band with as many electrons and the same conductivity or Seebeck coefficient. Those are of the electrons alone, and count the undoped crystal's own among them.", "While one sign of carrier conducts, the coefficient depends on how the relaxation time changes with energy, and not on its length. The second set of values has scattering in proportion to the density of states, which in doped crystals missed measurements by more, nearly always falling short, and sometimes had the wrong sign.", "Doping only moves the Fermi level in the static crystal's bands, which is crude at 10²¹ per cm³. Phonon drag and polarons are left out, and whether the crystal can be so doped or so heated isn't calculated.", "The remaining notes are on the crystal's structure and ground state.", "r²SCAN binds monovalent Cu in oxides too weakly against divalent Cu and the metal, by about 0.1 eV for each Cu atom in our test against measurement. So it makes Cu₂O unstable against CuO and Cu, though the real one is stable.", "r²SCAN puts Cu's and Ag's filled d levels too high, so such a compound's gap is typically 0.8 to 1.5 eV too narrow, and can close."], "caution": "Some of these results are doubtful; see the notes after them.", "values": {"net_doping_per_cm3": [1e+18, 1e+19, 1e+20, 1e+21], "seebeck_coefficient_microvolt_per_K": {"300 K": [-702, -505, -316, -173], "600 K": [-822, -630, -433, -243], "900 K": [-393, -563, -465, -269]}, "seebeck_coefficient_with_scattering_by_density_of_states_microvolt_per_K": {"300 K": [-581, -384, -193, -46], "600 K": [-718, -524, -328, -153], "900 K": [-487, -542, -399, -212]}, "conductivity_over_relaxation_time_1e18_per_ohm_m_s": {"300 K": [0.014, 0.14, 1.3, 11], "600 K": [0.0097, 0.096, 0.95, 9.0], "900 K": [0.057, 0.1, 0.78, 7.5]}, "undoped_seebeck_coefficient_microvolt_per_K": {"600 K": -458, "900 K": -351}, "undoped_seebeck_coefficient_with_scattering_by_density_of_states_microvolt_per_K": {"600 K": -643, "900 K": -467}, "undoped_conductivity_over_relaxation_time_1e18_per_ohm_m_s": {"600 K": 0.0012, "900 K": 0.055}, "undoped_carriers_of_each_sign_per_cm3": {"600 K": 9e+16, "900 K": 5.2e+18}, "fermi_level_above_the_conduction_band_bottom_eV": {"300 K": [-0.14, -0.08, -0.01, 0.06], "600 K": [-0.36, -0.24, -0.12, 0.01], "900 K": [-0.46, -0.4, -0.24, -0.06]}, "conductivity_mass_in_electron_masses": {"300 K": [2.1, 2.1, 2.1, 2.6], "600 K": [2.9, 2.9, 3.0, 3.1], "900 K": [3.6, 3.6, 3.6, 3.7]}, "seebeck_mass_in_electron_masses": {"300 K": [5.0, 5.1, 5.4, 7.5], "600 K": [6.7, 6.7, 6.7, 6.9], "900 K": [5.8, 5.8, 5.8, 5.7]}, "highest_power_factor_over_relaxation_time_1e10_W_per_m_K2_s": {"300 K": 32, "600 K": 53, "900 K": 54}, "doping_at_that_power_factor_per_cm3": {"300 K": 1e+21, "600 K": 1e+21, "900 K": 1e+21}, "seebeck_coefficient_at_that_power_factor_microvolt_per_K": {"300 K": -173, "600 K": -243, "900 K": -269}, "gap_of_these_bands_eV": 1.0}, "structure": {"origin_choice": 2, "cell": {"a": 8.577}, "sites": [["Cu", "16c", 0, 0, 0], ["Mo", "8b", 0.375, 0.375, 0.375], ["O", "32e", 0.2531, 0.2531, 0.2531]], "relaxed_in": "r²SCAN", "starting_structure": "a calculated one from the Open Quantum Materials Database"}, "ground_state": {"method": "r²SCAN", "program": "dft", "energy_above_hull_meV_per_atom": 104, "magnetic_order": "none"}, "notes_on_the_results": {"notes": ["The undoped crystal's own electrons and holes change the coefficient by 10 μV/K or more up to 10¹⁹ per cm³ at 900 K, and the second set's often at heavier doping and lower temperature too. Those values hang on the gap, and on giving electrons and holes the same relaxation time. r²SCAN usually makes a gap too narrow. HSE06 gives these bands a gap of 1.94 eV.", "The bands have a gap of 1.00 eV, against a gap of 1.03 eV without spin–orbit coupling.", "Within 0.3 eV of their bottom, the conduction bands have minima at Γ (one valley, shared by 2 bands) and at X (3 valleys, shared by 2 bands, 0.08 eV higher). Valleys with a barrier of under 15 meV between them count as one.", "The undoped values hang on the gap, and the coefficient above all on the assumption that electrons and holes have the same relaxation time. At 600 K they hold only for a perfect crystal, since a real one's defects can outnumber so few carriers. At 300 K the gap is too wide for the sums to give them.", "The highest power factor is sought among the dopings of 10¹⁷ to 10²¹ per cm³ that give the coefficient the carriers' own sign, and leave the Fermi level within 0.5 eV of the gap. At 300, 600 and 900 K it is still rising at one of those limits."]}, "run_times": {"this_property": ["r²SCAN+SOC single point with band energies, 2 runs (14 atoms, 4×4×4 k-mesh): 9 s (bands at 16 k-points) and 15 s (bands at 63 k-points) on 16 vCPUs (AMD EPYC).", "r²SCAN+SOC single point with band energies (14 atoms, 4×4×4 k-mesh, bands at 7 k-points): 14 s on 4 vCPUs (AMD EPYC).", "BoltzTraP2, band interpolation and Boltzmann transport (14 atoms, 19 bands, 54 irreducible k-points): 13 s on 4 vCPUs (AMD EPYC).", "BoltzTraP2, band interpolation and search for valleys (14 atoms, 19 bands, 54 irreducible k-points): 4 s on 4 vCPUs (AMD EPYC).", "Together these used 8.5 vCPU-minutes."]}}